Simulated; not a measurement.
{"formula": "AgCd2GaTe4", "space_group": "I-42m", "property": "shifts of the vibrations at Γ with pressure", "method": {"name": "harmonic modes at Γ, from force constants by displacements in r²SCAN+rVV10, in cells with 2% less and more volume, with the shape and atoms relaxed", "program": "The DFT code, with our own scripts for the modes and their slopes", "known_error": "In our tests on 14 insulators without moments, half of 62 measured slopes, all under 10 cm⁻¹ per GPa, were met within 0.4, and nine in ten within 1.1."}, "notes": ["A Grüneisen parameter is −d ln ν/d ln V, and a slope is that times the frequency over the bulk modulus, both at zero pressure and 0 K.", "Under 50 cm⁻¹ neither a Grüneisen parameter nor a slope counts as a value, since a small error in the forces can change them much.", "In our tests, two codes' Grüneisen parameters differed by up to 0.15 for lines above 170 cm⁻¹, and mostly by up to 0.4 for those from 90 to 150, and none under 90 was compared. For a line near 90 cm⁻¹ that pressure softens fast, they were −5.9 and −4.4.", "Polar modes are taken at their transverse frequencies.", "The values leave out spin–orbit coupling.", "The remaining notes are on the crystal's structure and ground state.", "r²SCAN+rVV10 puts Cu's and Ag's filled d levels too high, so such a compound's gap is typically 0.6 to 1.1 eV too narrow, and can close.", "With spin–orbit coupling a gap in r²SCAN+rVV10 is usually too narrow, so it needn't be nearer the real one than the gap without."], "structure": {"cell": {"a": 6.424, "c": 12.54}, "sites": [["Ag", "2a", 0, 0, 0], ["Cd", "4d", 0, 0.5, 0.25], ["Ga", "2b", 0, 0, 0.5], ["Te", "8i", 0.2396, 0.2396, 0.3823]], "relaxed_in": "r²SCAN+rVV10", "starting_structure": "a guess, made by putting other elements into another crystal's structure, and relaxing or resizing it with learned potentials"}, "values": {"highest_mode_slope_cm-1_per_GPa": 6.7, "highest_mode_gruneisen_parameter": 1.53, "least_gruneisen_parameter_of_modes_from_50_cm-1": -0.8, "modes": [{"frequency_cm-1": 30, "symmetry": "E", "allowed_in": "Raman and infrared", "gruneisen_parameter": null, "slope_cm-1_per_GPa": null, "kinetic_energy_and_motion": "Te 40%, Ag 31%, Cd 27%"}, {"frequency_cm-1": 45, "symmetry": "B1", "allowed_in": "Raman", "gruneisen_parameter": null, "slope_cm-1_per_GPa": null, "kinetic_energy_and_motion": "Cd 67%, Te 33%"}, {"frequency_cm-1": 51, "symmetry": "B2", "allowed_in": "Raman and infrared", "gruneisen_parameter": -0.3, "slope_cm-1_per_GPa": -0.4, "kinetic_energy_and_motion": "Ag 54%, Te 29%"}, {"frequency_cm-1": 57, "symmetry": "E", "allowed_in": "Raman and infrared", "gruneisen_parameter": -0.8, "slope_cm-1_per_GPa": -1.0, "kinetic_energy_and_motion": "Te 43%, Cd 42%"}, {"frequency_cm-1": 112, "symmetry": "E", "allowed_in": "Raman and infrared", "gruneisen_parameter": 2.2, "slope_cm-1_per_GPa": 5.4, "kinetic_energy_and_motion": "Ag 48%, Cd 28%, Te 19%; stretches Ag–Te"}, {"frequency_cm-1": 123, "symmetry": "A1", "allowed_in": "Raman", "gruneisen_parameter": 1.6, "slope_cm-1_per_GPa": 4.4, "kinetic_energy_and_motion": "Te 100%"}, {"frequency_cm-1": 124, "symmetry": "A2", "allowed_in": "neither Raman nor infrared", "gruneisen_parameter": 1.4, "slope_cm-1_per_GPa": 3.9, "kinetic_energy_and_motion": "Te 100%"}, {"frequency_cm-1": 124, "symmetry": "B2", "allowed_in": "Raman and infrared", "gruneisen_parameter": 1.7, "slope_cm-1_per_GPa": 4.6, "kinetic_energy_and_motion": "Te 51%, Ag 33%; stretches Ag–Te"}, {"frequency_cm-1": 139, "symmetry": "B2", "allowed_in": "Raman and infrared", "gruneisen_parameter": 1.7, "slope_cm-1_per_GPa": 5.1, "kinetic_energy_and_motion": "Cd 66%, Te 32%"}, {"frequency_cm-1": 140, "symmetry": "A1", "allowed_in": "Raman", "gruneisen_parameter": 1.4, "slope_cm-1_per_GPa": 4.3, "kinetic_energy_and_motion": "Te 100%"}, {"frequency_cm-1": 146, "symmetry": "E", "allowed_in": "Raman and infrared", "gruneisen_parameter": 2.0, "slope_cm-1_per_GPa": 6.3, "kinetic_energy_and_motion": "Te 55%, Cd 37%"}, {"frequency_cm-1": 149, "symmetry": "E", "allowed_in": "Raman and infrared", "gruneisen_parameter": 1.8, "slope_cm-1_per_GPa": 5.9, "kinetic_energy_and_motion": "Te 57%, Cd 42%"}, {"frequency_cm-1": 163, "symmetry": "B1", "allowed_in": "Raman", "gruneisen_parameter": 1.8, "slope_cm-1_per_GPa": 6.5, "kinetic_energy_and_motion": "Te 67%, Cd 33%"}, {"frequency_cm-1": 197, "symmetry": "B2", "allowed_in": "Raman and infrared", "gruneisen_parameter": 1.49, "slope_cm-1_per_GPa": 6.4, "kinetic_energy_and_motion": "Ga 68%, Te 32%; stretches Ga–Te"}, {"frequency_cm-1": 199, "symmetry": "E", "allowed_in": "Raman and infrared", "gruneisen_parameter": 1.53, "slope_cm-1_per_GPa": 6.7, "kinetic_energy_and_motion": "Ga 70%, Te 30%; stretches Ga–Te"}], "bulk_modulus_GPa": 46, "percent_change_of_axes_for_1_percent_of_volume": {"a": 0.33, "c": 0.34}}, "ground_state": {"method": "r²SCAN+rVV10", "program": "dft", "energy_above_hull_meV_per_atom": 6, "magnetic_order": "none"}, "notes_on_the_results": {"notes": ["A separate calculation of its harmonic spectrum, by frozen waves, found no imaginary mode at its own wavevectors."]}, "run_times": {"this_property": ["r²SCAN+rVV10 relaxation in a fixed cell, 5 runs (8 atoms, 147 k-points): from 12 s to 20 s (both of those: 1 step) on 16 vCPUs (Intel Xeon), summing to 79 s.", "r²SCAN+rVV10 finite-difference Γ-point phonons with their ground state, 4 runs (8 atoms): from 93 s (5×5×5 k-mesh) to 7.3 min (392 k-points) on 16 vCPUs, summing to 16 min.", "Together these used 4.6 vCPU-hours."]}}